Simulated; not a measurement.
{"material": "amorphous Sr₀.₇Hf₀.₃O₁.₃ on InGaSb₂", "family": "amorphous insulators on silicon, germanium and other cubic channels", "design": {"channel": "InGaSb2", "host": "Sr", "guest": "Hf", "share": 0.3, "nitrogen": 0}, "what": "one periodic stack of amorphous Sr₀.₇Hf₀.₃O₁.₃ and InGaSb₂(001), with two interfaces", "formula": "Ga24Hf21In24Sr49O103Sb40", "method": "A stack is periodic, with two abrupt interfaces on InGaSb₂(001), and has no native oxide, interlayer, hydrogen or fixed charge. Both of the channel's faces end in Ga and In. The insulator has just enough extra anions to take the electrons of the faces' cut bonds. The channel is an unstrained, ordered cell of eight atoms, and not a random alloy. The insulator was melted and quenched between the faces by the learned potential PET-MAD, with every mass set to 25 u, under restraints that keep the channel whole, its back bonds free of anions, the anions apart and the film unpolarised. Then r²SCAN relaxed it for up to about eight steps at one k-point, with the channel's inner planes held, and lined up the two sides by the potentials at their atoms. The insulator's edges are medians over 6 cells of the glass alone, which PET-MAD quenched and r²SCAN relaxed. They are from PBE0 with 1/ε∞ of exact exchange, in one snapshot of PET-MAD's zero-point and 300 K vibrations. The channel's edges are HSE06's at r²SCAN's lattice, with the valence edge raised as spin–orbit coupling raises r²SCAN's. The code is our DFT code, but for the channel's lattice and spin–orbit shift and the glass's ε∞, which are VASP's.", "check_against_measurements": {"summary": "This method failed its check, against internal photoemission from one group on 12 channels and photoemission from seven groups on silicon. Between channels, a change in the insulator's conduction edge over the channel's valence edge was 0.68 eV off (root mean square), where 0.5 was allowed and predicting no change gives 0.70. A change of insulator was 0.69 eV off for electrons, against 0.64, and 0.87 for holes, against 0.92. Without silica, both were about twice as far off as predicting no change. Against internal photoemission, the conduction edges of insulators other than silica lay 0.5 eV too low on silicon, on average, and 0.5 eV too high on germanium. Barriers for holes were 0.7 eV too high on average, and Al₂O₃'s and HfO₂'s on silicon 0.9 to 2.3 eV too high. Nine of the alloy channels weren't compared, SiGe among them. The channel's gap, which the barrier for electrons subtracts, is unchecked, as are the density, the permittivity and the bonds.", "properties": {}}, "caveats": ["The potential feels no long-range field, and it sets where the ions near the interface end up, and so the interface's dipole. Melting eight pairs again in r²SCAN moved their mean barriers by up to 0.7 eV, and the standard errors leave that out.", "A stack has a gap if r²SCAN gives it over 0.3 eV at its one k-point. The others are averaged in, and the mean is unsound if they are the majority.", "By our own rule, a cell is partly crystallised if its cations' strongest Bragg peak is over half a perfect crystal's. Glassy ones have 0.15 to 0.4 of it, and some lie between.", "The hybrid's gaps of these glasses can miss those of real films by about 2 eV either way. Silica's is 9.9 eV against a measured 8.9 (Afanas'ev and Stesmans, 2000)."], "caution": "Some of these results are doubtful; see the notes after them.", "this_stack": {"electron_barrier_ev": 2.654, "hole_barrier_ev": 2.548, "r2scan_gap_at_one_k_point_ev": 1.018}, "mean_of_all_stacks": {"electron_barrier_ev": 2.58, "hole_barrier_ev": 2.623, "percent_with_a_gap": 90.0}, "partly_crystallised": false, "strongest_bragg_peak_of_the_cations": 0.161, "mean_atom_of_the_channel_faces": {"bonds_to_insulator_anions": 2.125, "bonds_to_insulator_cations": 0.0, "bonds_along_the_face": 0.0, "share_with_under_four_bonds": 0.0}, "largest_force_left_ev_angstrom": 0.175, "quench_ps": 13.8, "structure_from_learned_potential": {"lattice_angstrom": [[12.697, 0.0, 0.0], [0.0, 12.697, 0.0], [0.0, 0.0, 39.318]], "sites_fractional": [["Ga", 0.9864, 0.976, 0.4087], ["In", 0.3031, 0.2715, 0.4129], ["Ga", 0.0134, 0.5066, 0.4084], ["In", 0.2035, 0.7081, 0.4095], ["Ga", 0.5144, 0.0189, 0.4063], ["In", 0.7007, 0.2158, 0.3951], ["Ga", 0.488, 0.476, 0.3969], ["In", 0.7763, 0.7686, 0.4022], ["Sb", 0.1274, 0.3662, 0.3714], ["Sb", 0.3864, 0.1279, 0.3643], ["Sb", 0.1135, 0.8678, 0.3658], ["Sb", 0.3702, 0.625, 0.3655], ["Sb", 0.6059, 0.3664, 0.3551], ["Sb", 0.8873, 0.122, 0.367], ["Sb", 0.6208, 0.8789, 0.3632], ["Sb", 0.8865, 0.6167, 0.3648], ["Ga", 0.0049, 0.2531, 0.3257], ["In", 0.2484, 0.9978, 0.3248], ["Ga", 0.9988, 0.749, 0.3234], ["In", 0.2429, 0.4936, 0.3245], ["Ga", 0.4899, 0.2405, 0.3193], ["In", 0.7538, 0.0022, 0.323], ["Ga", 0.498, 0.7508, 0.3241], ["In", 0.7506, 0.5005, 0.3225], ["Sb", 0.1164, 0.125, 0.2826], ["Sb", 0.3836, 0.375, 0.2826], ["Sb", 0.1164, 0.625, 0.2826], ["Sb", 0.3836, 0.875, 0.2826], ["Sb", 0.6164, 0.125, 0.2826], ["Sb", 0.8836, 0.375, 0.2826], ["Sb", 0.6164, 0.625, 0.2826], ["Sb", 0.8836, 0.875, 0.2826], ["Ga", 0.0, 0.0, 0.2422], ["In", 0.25, 0.25, 0.2422], ["Ga", 0.0, 0.5, 0.2422], ["In", 0.25, 0.75, 0.2422], ["Ga", 0.5, 0.0, 0.2422], ["In", 0.75, 0.25, 0.2422], ["Ga", 0.5, 0.5, 0.2422], ["In", 0.75, 0.75, 0.2422], ["Sb", 0.1164, 0.375, 0.2018], ["Sb", 0.3836, 0.125, 0.2018], ["Sb", 0.1164, 0.875, 0.2018], ["Sb", 0.3836, 0.625, 0.2018], ["Sb", 0.6164, 0.375, 0.2018], ["Sb", 0.8836, 0.125, 0.2018], ["Sb", 0.6164, 0.875, 0.2018], ["Sb", 0.8836, 0.625, 0.2018], ["Ga", 0.0, 0.25, 0.1615], ["In", 0.25, 0.0, 0.1615], ["Ga", 0.0, 0.75, 0.1615], ["In", 0.25, 0.5, 0.1615], ["Ga", 0.5, 0.25, 0.1615], ["In", 0.75, 0.0, 0.1615], ["Ga", 0.5, 0.75, 0.1615], ["In", 0.75, 0.5, 0.1615], ["Sb", 0.1164, 0.125, 0.1211], ["Sb", 0.3836, 0.375, 0.1211], ["Sb", 0.1164, 0.625, 0.1211], ["Sb", 0.3836, 0.875, 0.1211], ["Sb", 0.6164, 0.125, 0.1211], ["Sb", 0.8836, 0.375, 0.1211], ["Sb", 0.6164, 0.625, 0.1211], ["Sb", 0.8836, 0.875, 0.1211], ["Ga", 0.9925, 0.0058, 0.08], ["In", 0.2497, 0.2509, 0.078], ["Ga", 0.0048, 0.4963, 0.0804], ["In", 0.2508, 0.7508, 0.0797], ["Ga", 0.4951, 0.0035, 0.0814], ["In", 0.7478, 0.2517, 0.0796], ["Ga", 0.4923, 0.5088, 0.0797], ["In", 0.7492, 0.7493, 0.0789], ["Sb", 0.1191, 0.3822, 0.0367], ["Sb", 0.3902, 0.127, 0.0374], ["Sb", 0.1117, 0.8795, 0.0409], ["Sb", 0.3991, 0.6474, 0.0383], ["Sb", 0.6283, 0.3915, 0.0374], ["Sb", 0.8641, 0.1155, 0.0383], ["Sb", 0.6011, 0.8762, 0.0405], ["Sb", 0.8899, 0.6218, 0.0373], ["Ga", 0.9927, 0.2417, 0.0029], ["In", 0.2583, 0.9834, 0.9987], ["Ga", 0.0178, 0.7391, 0.9981], ["In", 0.2377, 0.5531, 0.0036], ["Ga", 0.5231, 0.2621, 0.9983], ["In", 0.6603, 0.0309, 0.994], ["Ga", 0.4641, 0.8291, 0.9885], ["In", 0.814, 0.4501, 0.9973], ["O", 0.343, 0.1919, 0.7814], ["Sr", 0.6541, 0.6943, 0.5081], ["O", 0.6984, 0.607, 0.7538], ["O", 0.6883, 0.3756, 0.7904], ["Hf", 0.7265, 0.5233, 0.7945], ["O", 0.6204, 0.103, 0.4267], ["O", 0.6443, 0.8533, 0.8306], ["Sr", 0.0485, 0.5115, 0.4922], ["Sr", 0.9228, 0.8927, 0.7148], ["Sr", 0.6315, 0.7889, 0.7706], ["O", 0.1916, 0.301, 0.533], ["Sr", 0.812, 0.5116, 0.5594], ["O", 0.3091, 0.2221, 0.911], ["O", 0.4163, 0.4424, 0.8987], ["O", 0.6686, 0.4953, 0.5039], ["Hf", 0.2947, 0.4338, 0.5343], ["Hf", 0.1598, 0.1801, 0.9353], ["Hf", 0.6665, 0.7256, 0.8654], ["Sr", 0.7551, 0.9523, 0.4619], ["O", 0.1591, 0.9639, 0.5942], ["Sr", 0.4189, 0.6408, 0.9181], ["Hf", 0.5418, 0.9618, 0.852], ["Hf", 0.0771, 0.3338, 0.8557], ["O", 0.6726, 0.5138, 0.6691], ["O", 0.1068, 0.2893, 0.6153], ["Hf", 0.0278, 0.0561, 0.7857], ["Sr", 0.9326, 0.7927, 0.8057], ["Sr", 0.8638, 0.619, 0.7232], ["Sr", 0.5931, 0.4421, 0.8724], ["O", 0.9814, 0.8183, 0.961], ["O", 0.1192, 0.7243, 0.8218], ["O", 0.8145, 0.4877, 0.9449], ["O", 0.4432, 0.4194, 0.604], ["O", 0.2763, 0.8723, 0.7783], ["O", 0.4154, 0.3339, 0.518], ["O", 0.2031, 0.4238, 0.8926], ["O", 0.967, 0.7839, 0.5901], ["O", 0.1035, 0.1891, 0.8878], ["O", 0.2254, 0.4836, 0.6879], ["Hf", 0.15, 0.6309, 0.861], ["O", 0.7304, 0.3332, 0.8972], ["Sr", 0.0911, 0.3193, 0.704], ["Sr", 0.6992, 0.1426, 0.9098], ["O", 0.4831, 0.6872, 0.4835], ["O", 0.2138, 0.7883, 0.4548], ["O", 0.1834, 0.6659, 0.6334], ["Sr", 0.3385, 0.6325, 0.5904], ["O", 0.2427, 0.0484, 0.9493], ["Hf", 0.1834, 0.9012, 0.5496], ["O", 0.7274, 0.9766, 0.9479], ["O", 0.9617, 0.9883, 0.827], ["O", 0.7787, 0.7031, 0.5572], ["Sr", 0.4301, 0.1103, 0.9423], ["O", 0.4297, 0.3048, 0.9655], ["Hf", 0.0745, 0.3137, 0.5659], ["O", 0.3899, 0.9675, 0.8431], ["O", 0.2868, 0.5601, 0.8371], ["O", 0.055, 0.9947, 0.6719], ["O", 0.6674, 0.4655, 0.5996], ["Sr", 0.088, 0.8358, 0.6364], ["Hf", 0.3306, 0.3876, 0.7117], ["Sr", 0.2663, 0.1219, 0.8574], ["O", 0.2347, 0.3049, 0.8361], ["O", 0.9449, 0.4394, 0.4439], ["O", 0.0619, 0.9246, 0.7577], ["O", 0.8403, 0.8893, 0.5113], ["O", 0.1442, 0.119, 0.8125], ["O", 0.323, 0.8388, 0.9783], ["O", 0.6074, 0.6102, 0.8981], ["O", 0.8102, 0.8557, 0.7638], ["O", 0.8934, 0.1225, 0.7732], ["O", 0.9865, 0.4292, 0.547], ["O", 0.6053, 0.1708, 0.9722], ["O", 0.0361, 0.655, 0.8956], ["O", 0.9463, 0.2417, 0.8483], ["Sr", 0.8771, 0.2979, 0.7954], ["Sr", 0.6586, 0.2177, 0.4775], ["O", 0.0228, 0.69, 0.75], ["O", 0.0546, 0.1497, 0.9729], ["Hf", 0.1558, 0.7747, 0.7597], ["O", 0.8784, 0.5144, 0.7993], ["O", 0.5332, 0.819, 0.8845], ["O", 0.4829, 0.8946, 0.742], ["O", 0.4548, 0.4043, 0.8292], ["Sr", 0.9266, 0.0114, 0.9591], ["Sr", 0.2793, 0.3742, 0.6314], ["O", 0.4518, 0.7343, 0.7925], ["Sr", 0.4729, 0.4944, 0.4771], ["O", 0.4469, 0.4023, 0.7472], ["O", 0.4456, 0.9354, 0.4353], ["Sr", 0.0632, 0.1032, 0.618], ["Hf", 0.8612, 0.3352, 0.9233], ["O", 0.7241, 0.7871, 0.9123], ["Sr", 0.913, 0.8132, 0.9012], ["O", 0.9976, 0.9827, 0.9037], ["Sr", 0.1717, 0.7962, 0.9383], ["O", 0.2749, 0.1727, 0.4518], ["Sr", 0.6961, 0.639, 0.9496], ["O", 0.0071, 0.1755, 0.5596], ["O", 0.406, 0.547, 0.5395], ["Hf", 0.9408, 0.0957, 0.873], ["Sr", 0.2575, 0.9778, 0.4529], ["O", 0.4802, 0.6336, 0.6309], ["O", 0.9058, 0.3285, 0.9761], ["O", 0.4397, 0.4518, 0.6756], ["O", 0.0432, 0.0085, 0.4499], ["Sr", 0.0955, 0.5197, 0.7826], ["O", 0.2771, 0.2659, 0.6871], ["O", 0.0472, 0.8816, 0.5262], ["Sr", 0.5127, 0.2809, 0.7892], ["Sr", 0.3064, 0.1774, 0.5102], ["Sr", 0.5474, 0.4222, 0.5547], ["O", 0.954, 0.4624, 0.6975], ["O", 0.258, 0.7133, 0.8894], ["O", 0.246, 0.761, 0.5543], ["Sr", 0.8983, 0.547, 0.8645], ["Sr", 0.9611, 0.0514, 0.5136], ["O", 0.9083, 0.5514, 0.6126], ["O", 0.071, 0.4982, 0.844], ["O", 0.7439, 0.3109, 0.4366], ["Sr", 0.5159, 0.7476, 0.4309], ["O", 0.7022, 0.758, 0.4494], ["Hf", 0.9078, 0.7832, 0.5426], ["Sr", 0.8228, 0.7082, 0.6236], ["Hf", 0.3855, 0.7789, 0.7489], ["O", 0.1791, 0.3229, 0.9545], ["Sr", 0.0699, 0.6003, 0.5855], ["O", 0.2359, 0.5111, 0.496], ["Sr", 0.1847, 0.0119, 0.7137], ["O", 0.2501, 0.6525, 0.7652], ["O", 0.0643, 0.3346, 0.8017], ["O", 0.4485, 0.6578, 0.7243], ["O", 0.5409, 0.754, 0.9555], ["O", 0.2137, 0.4708, 0.577], ["O", 0.8181, 0.1314, 0.4801], ["O", 0.1202, 0.6489, 0.9794], ["Sr", 0.0764, 0.6042, 0.6821], ["Sr", 0.9212, 0.2469, 0.4446], ["Sr", 0.3081, 0.6924, 0.5013], ["O", 0.6536, 0.5939, 0.8322], ["Sr", 0.5708, 0.5156, 0.7185], ["O", 0.1142, 0.1613, 0.7472], ["Sr", 0.7457, 0.4979, 0.4464], ["O", 0.0802, 0.6173, 0.4301], ["Sr", 0.3236, 0.7909, 0.8334], ["Hf", 0.6032, 0.8849, 0.928], ["O", 0.7929, 0.0598, 0.8651], ["Sr", 0.0222, 0.8014, 0.4676], ["Hf", 0.1961, 0.2479, 0.783], ["O", 0.8232, 0.7219, 0.8541], ["Sr", 0.3392, 0.6405, 0.6756], ["O", 0.5739, 0.5487, 0.4254], ["Sr", 0.7669, 0.0111, 0.8063], ["Sr", 0.0878, 0.4957, 0.9375], ["O", 0.5151, 0.9554, 0.9668], ["O", 0.2128, 0.3764, 0.7503], ["O", 0.9753, 0.3968, 0.8965], ["O", 0.2931, 0.5185, 0.9546], ["Sr", 0.4083, 0.0186, 0.7821], ["O", 0.8844, 0.8786, 0.4226], ["O", 0.8847, 0.1772, 0.9186], ["O", 0.9233, 0.7414, 0.6763], ["O", 0.9713, 0.6704, 0.5146], ["Hf", 0.3214, 0.3713, 0.9355], ["Sr", 0.4013, 0.5505, 0.7863], ["O", 0.5733, 0.0675, 0.8154], ["Hf", 0.3225, 0.4227, 0.8568], ["O", 0.5565, 0.021, 0.8993], ["Sr", 0.8261, 0.4346, 0.6493], ["Hf", 0.5452, 0.4959, 0.6351], ["O", 0.4076, 0.3914, 0.4251], ["O", 0.2314, 0.8006, 0.7149], ["O", 0.2579, 0.9914, 0.5163]]}, "structure_after_r2scan": {"lattice_angstrom": [[12.697, 0.0, 0.0], [0.0, 12.697, 0.0], [0.0, 0.0, 39.318]], "sites_fractional": [["Ga", 0.9906, 0.9737, 0.4082], ["In", 0.3037, 0.2721, 0.4132], ["Ga", 0.0153, 0.5083, 0.408], ["In", 0.2081, 0.7077, 0.409], ["Ga", 0.5205, 0.0138, 0.4059], ["In", 0.7036, 0.2139, 0.3957], ["Ga", 0.4889, 0.4754, 0.3976], ["In", 0.7813, 0.7675, 0.4021], ["Sb", 0.1284, 0.3659, 0.3714], ["Sb", 0.3904, 0.128, 0.365], ["Sb", 0.1166, 0.8655, 0.3652], ["Sb", 0.3731, 0.6245, 0.3654], ["Sb", 0.6071, 0.3639, 0.3559], ["Sb", 0.8896, 0.1217, 0.367], ["Sb", 0.6246, 0.8758, 0.3628], ["Sb", 0.8894, 0.6168, 0.3642], ["Ga", 0.0054, 0.2535, 0.3255], ["In", 0.2508, 0.9995, 0.3252], ["Ga", 0.9997, 0.7494, 0.3229], ["In", 0.2438, 0.4939, 0.3245], ["Ga", 0.4906, 0.2406, 0.3192], ["In", 0.7549, 0.0029, 0.3228], ["Ga", 0.4982, 0.7503, 0.3239], ["In", 0.7502, 0.4994, 0.3228], ["Sb", 0.1164, 0.125, 0.2826], ["Sb", 0.3836, 0.375, 0.2826], ["Sb", 0.1164, 0.625, 0.2826], ["Sb", 0.3836, 0.875, 0.2826], ["Sb", 0.6164, 0.125, 0.2826], ["Sb", 0.8836, 0.375, 0.2826], ["Sb", 0.6164, 0.625, 0.2826], ["Sb", 0.8836, 0.875, 0.2826], ["Ga", 0.0, 0.0, 0.2422], ["In", 0.25, 0.25, 0.2422], ["Ga", 0.0, 0.5, 0.2422], ["In", 0.25, 0.75, 0.2422], ["Ga", 0.5, 0.0, 0.2422], ["In", 0.75, 0.25, 0.2422], ["Ga", 0.5, 0.5, 0.2422], ["In", 0.75, 0.75, 0.2422], ["Sb", 0.1164, 0.375, 0.2018], ["Sb", 0.3836, 0.125, 0.2018], ["Sb", 0.1164, 0.875, 0.2018], ["Sb", 0.3836, 0.625, 0.2018], ["Sb", 0.6164, 0.375, 0.2018], ["Sb", 0.8836, 0.125, 0.2018], ["Sb", 0.6164, 0.875, 0.2018], ["Sb", 0.8836, 0.625, 0.2018], ["Ga", 0.0, 0.25, 0.1615], ["In", 0.25, 0.0, 0.1615], ["Ga", 0.0, 0.75, 0.1615], ["In", 0.25, 0.5, 0.1615], ["Ga", 0.5, 0.25, 0.1615], ["In", 0.75, 0.0, 0.1615], ["Ga", 0.5, 0.75, 0.1615], ["In", 0.75, 0.5, 0.1615], ["Sb", 0.1164, 0.125, 0.1211], ["Sb", 0.3836, 0.375, 0.1211], ["Sb", 0.1164, 0.625, 0.1211], ["Sb", 0.3836, 0.875, 0.1211], ["Sb", 0.6164, 0.125, 0.1211], ["Sb", 0.8836, 0.375, 0.1211], ["Sb", 0.6164, 0.625, 0.1211], ["Sb", 0.8836, 0.875, 0.1211], ["Ga", 0.9937, 0.0042, 0.0801], ["In", 0.2505, 0.2505, 0.0788], ["Ga", 0.0047, 0.4959, 0.0805], ["In", 0.2525, 0.7509, 0.0803], ["Ga", 0.495, 0.0045, 0.0817], ["In", 0.7497, 0.2503, 0.0796], ["Ga", 0.4967, 0.5061, 0.0802], ["In", 0.7483, 0.7494, 0.079], ["Sb", 0.1215, 0.3811, 0.0376], ["Sb", 0.3905, 0.1282, 0.0383], ["Sb", 0.1173, 0.8827, 0.0414], ["Sb", 0.4057, 0.648, 0.0406], ["Sb", 0.6305, 0.3908, 0.0378], ["Sb", 0.8667, 0.1125, 0.0381], ["Sb", 0.6037, 0.8793, 0.0412], ["Sb", 0.8895, 0.6221, 0.0384], ["Ga", 0.9995, 0.2374, 0.0037], ["In", 0.2633, 0.9878, 0.998], ["Ga", 0.0224, 0.7392, 0.0009], ["In", 0.2441, 0.5507, 0.007], ["Ga", 0.5225, 0.2603, 0.9999], ["In", 0.6652, 0.0335, 0.9939], ["Ga", 0.47, 0.8341, 0.9889], ["In", 0.8171, 0.448, 0.9984], ["O", 0.34, 0.1772, 0.7917], ["Sr", 0.6645, 0.6947, 0.5084], ["O", 0.7022, 0.5911, 0.7533], ["O", 0.6911, 0.3657, 0.7936], ["Hf", 0.7323, 0.5134, 0.7949], ["O", 0.6251, 0.0989, 0.4269], ["O", 0.6497, 0.8439, 0.8317], ["Sr", 0.0565, 0.5124, 0.4904], ["Sr", 0.9247, 0.8918, 0.7143], ["Sr", 0.6466, 0.7699, 0.7742], ["O", 0.1994, 0.2976, 0.5314], ["Sr", 0.8193, 0.5125, 0.5598], ["O", 0.3123, 0.2346, 0.9091], ["O", 0.4248, 0.443, 0.9002], ["O", 0.6771, 0.4977, 0.5056], ["Hf", 0.3024, 0.4306, 0.5337], ["Hf", 0.1682, 0.1861, 0.9343], ["Hf", 0.6784, 0.7218, 0.8672], ["Sr", 0.7599, 0.9518, 0.461], ["O", 0.1737, 0.9615, 0.5949], ["Sr", 0.4325, 0.6423, 0.9174], ["Hf", 0.5376, 0.9457, 0.8516], ["Hf", 0.0679, 0.3224, 0.855], ["O", 0.6609, 0.466, 0.6708], ["O", 0.1132, 0.2816, 0.6124], ["Hf", 0.0315, 0.054, 0.7834], ["Sr", 0.9501, 0.7862, 0.8082], ["Sr", 0.8781, 0.6176, 0.728], ["Sr", 0.5981, 0.4386, 0.8724], ["O", 0.9917, 0.8171, 0.9632], ["O", 0.1131, 0.6978, 0.8326], ["O", 0.8259, 0.4863, 0.9465], ["O", 0.4531, 0.3904, 0.604], ["O", 0.2847, 0.8645, 0.7683], ["O", 0.4246, 0.3323, 0.517], ["O", 0.2136, 0.4554, 0.8969], ["O", 0.9785, 0.7875, 0.5902], ["O", 0.1035, 0.1845, 0.8878], ["O", 0.2167, 0.4546, 0.6869], ["Hf", 0.1557, 0.6023, 0.8708], ["O", 0.7317, 0.3291, 0.8993], ["Sr", 0.085, 0.3301, 0.7106], ["Sr", 0.703, 0.136, 0.906], ["O", 0.4919, 0.6857, 0.4849], ["O", 0.2207, 0.7859, 0.4547], ["O", 0.1905, 0.6515, 0.6293], ["Sr", 0.3442, 0.6319, 0.5905], ["O", 0.254, 0.0587, 0.9497], ["Hf", 0.1907, 0.9007, 0.5497], ["O", 0.73, 0.9793, 0.9478], ["O", 0.9685, 0.9833, 0.8253], ["O", 0.7918, 0.7025, 0.5584], ["Sr", 0.4373, 0.1167, 0.9405], ["O", 0.4294, 0.3059, 0.9675], ["Hf", 0.0808, 0.312, 0.5638], ["O", 0.3872, 0.9457, 0.84], ["O", 0.2801, 0.543, 0.8355], ["O", 0.0531, 0.0017, 0.6694], ["O", 0.6736, 0.4662, 0.6005], ["Sr", 0.1109, 0.8322, 0.6401], ["Hf", 0.3321, 0.3622, 0.7113], ["Sr", 0.2731, 0.1175, 0.8548], ["O", 0.2287, 0.3033, 0.8393], ["O", 0.9457, 0.4425, 0.4435], ["O", 0.0727, 0.9287, 0.7537], ["O", 0.8434, 0.8883, 0.5116], ["O", 0.1345, 0.1221, 0.815], ["O", 0.3278, 0.8417, 0.9803], ["O", 0.6205, 0.605, 0.8992], ["O", 0.819, 0.8445, 0.7648], ["O", 0.8941, 0.1126, 0.7711], ["O", 0.9942, 0.4317, 0.5465], ["O", 0.6059, 0.1723, 0.9734], ["O", 0.0409, 0.6359, 0.9043], ["O", 0.9399, 0.234, 0.8464], ["Sr", 0.8794, 0.2906, 0.7925], ["Sr", 0.6587, 0.2133, 0.4771], ["O", 0.0277, 0.6971, 0.7555], ["O", 0.062, 0.1516, 0.9721], ["Hf", 0.1597, 0.7804, 0.7467], ["O", 0.8838, 0.5115, 0.7977], ["O", 0.5405, 0.8107, 0.8862], ["O", 0.5045, 0.8669, 0.7472], ["O", 0.4531, 0.3941, 0.8305], ["Sr", 0.9323, 0.0132, 0.9569], ["Sr", 0.2805, 0.3648, 0.6297], ["O", 0.452, 0.7044, 0.7969], ["Sr", 0.4801, 0.4939, 0.4778], ["O", 0.4506, 0.3694, 0.7462], ["O", 0.4517, 0.9337, 0.4361], ["Sr", 0.0628, 0.097, 0.6146], ["Hf", 0.8624, 0.3245, 0.9254], ["O", 0.7315, 0.7861, 0.9143], ["Sr", 0.9247, 0.8014, 0.9042], ["O", 0.0, 0.9742, 0.9021], ["Sr", 0.1812, 0.7769, 0.9416], ["O", 0.2761, 0.1719, 0.452], ["Sr", 0.7026, 0.6363, 0.9511], ["O", 0.0086, 0.1767, 0.5571], ["O", 0.4141, 0.542, 0.5408], ["Hf", 0.9475, 0.0839, 0.8703], ["Sr", 0.2633, 0.9766, 0.4521], ["O", 0.4747, 0.6114, 0.634], ["O", 0.9084, 0.3242, 0.9782], ["O", 0.4316, 0.4278, 0.6753], ["O", 0.0483, 0.0028, 0.4497], ["Sr", 0.0999, 0.5361, 0.7899], ["O", 0.2735, 0.2318, 0.6931], ["O", 0.0534, 0.8859, 0.5265], ["Sr", 0.5169, 0.2636, 0.7929], ["Sr", 0.3168, 0.1738, 0.5094], ["Sr", 0.5558, 0.4194, 0.5544], ["O", 0.9451, 0.4554, 0.698], ["O", 0.2659, 0.7021, 0.8916], ["O", 0.2471, 0.7578, 0.5542], ["Sr", 0.8971, 0.5389, 0.8676], ["Sr", 0.9659, 0.0515, 0.5111], ["O", 0.9264, 0.5521, 0.6165], ["O", 0.0628, 0.4831, 0.8481], ["O", 0.7443, 0.3107, 0.4372], ["Sr", 0.5228, 0.7456, 0.4315], ["O", 0.7106, 0.7522, 0.4497], ["Hf", 0.9182, 0.7863, 0.5427], ["Sr", 0.8381, 0.713, 0.623], ["Hf", 0.4012, 0.7537, 0.7538], ["O", 0.1844, 0.328, 0.9547], ["Sr", 0.0805, 0.6031, 0.5793], ["O", 0.2435, 0.5132, 0.4967], ["Sr", 0.1862, 0.0478, 0.7075], ["O", 0.2512, 0.6603, 0.7628], ["O", 0.0642, 0.3336, 0.8007], ["O", 0.4421, 0.6295, 0.7261], ["O", 0.548, 0.7553, 0.9572], ["O", 0.2213, 0.465, 0.5763], ["O", 0.8203, 0.1303, 0.4793], ["O", 0.1228, 0.6431, 0.9843], ["Sr", 0.0571, 0.5799, 0.6673], ["Sr", 0.9212, 0.2505, 0.444], ["Sr", 0.3151, 0.6939, 0.5011], ["O", 0.6727, 0.5901, 0.8334], ["Sr", 0.5709, 0.4919, 0.7203], ["O", 0.1143, 0.1658, 0.7495], ["Sr", 0.7492, 0.499, 0.4464], ["O", 0.0864, 0.6154, 0.4303], ["Sr", 0.3, 0.7697, 0.8312], ["Hf", 0.6083, 0.8844, 0.9284], ["O", 0.7997, 0.0494, 0.864], ["Sr", 0.0297, 0.8012, 0.4671], ["Hf", 0.1977, 0.2479, 0.7861], ["O", 0.8348, 0.7176, 0.857], ["Sr", 0.3266, 0.6203, 0.6776], ["O", 0.5759, 0.5473, 0.4261], ["Sr", 0.7696, 0.9987, 0.8058], ["Sr", 0.073, 0.4874, 0.9442], ["O", 0.5188, 0.9585, 0.9667], ["O", 0.2295, 0.3756, 0.7542], ["O", 0.9782, 0.3817, 0.8991], ["O", 0.3097, 0.5253, 0.9591], ["Sr", 0.4137, 0.0044, 0.7801], ["O", 0.8898, 0.8761, 0.4227], ["O", 0.8857, 0.1695, 0.9187], ["O", 0.9272, 0.7337, 0.6776], ["O", 0.985, 0.6717, 0.5163], ["Hf", 0.3274, 0.3825, 0.9378], ["Sr", 0.3826, 0.5201, 0.7832], ["O", 0.5725, 0.0549, 0.8163], ["Hf", 0.3247, 0.4146, 0.8594], ["O", 0.5555, 0.0151, 0.8977], ["Sr", 0.8224, 0.4277, 0.6486], ["Hf", 0.5433, 0.4745, 0.6357], ["O", 0.4072, 0.3927, 0.4259], ["O", 0.2004, 0.7839, 0.6992], ["O", 0.2688, 0.9865, 0.5165]]}, "definitions": "The barrier for holes is the channel's valence edge less the insulator's, and that for electrons is the insulator's conduction edge less the channel's. By our own rule, the glass's valence edge passes over one filled level for every 20 anions, which in oxides usually puts it 0.2 to 0.7 eV under the highest, and with nitrogen can put it further. Its conduction edge passes over up to as many empty levels that are spread over fewer than ten atoms.", "notes_on_the_results": {"caveats": ["The channel has next to no gap in this calculation, and any that the real one has would lower the barrier for electrons."]}, "run_times": ["r²SCAN and HSE06 on the channel's crystal in our DFT code (8 atoms): 296 s on 16 vCPUs (Intel Xeon).", "melt, quench and vibrations of the glass with PET-MAD, 6 runs (99 atoms): 1,727 to 2,499 s each on 4 vCPUs (AMD EPYC).", "r²SCAN relaxation of the glass in our DFT code, 6 runs (99 atoms): 224 to 1,028 s each on 16 vCPUs (AMD EPYC, Intel Xeon).", "levels of the glass in our DFT code, once with HSE06 and twice with dielectric-dependent PBE0, 6 runs (99 atoms): 492 to 1,170 s each on 16 vCPUs (AMD EPYC, Intel Xeon).", "melt and quench of the insulator on the channel with PET-MAD, 10 runs (261 atoms): 684 to 2,355 s each on 16 vCPUs (AMD EPYC, Intel Xeon).", "r²SCAN relaxation of the stack in our DFT code, 10 runs (261 atoms): 625 to 1,396 s each on 16 vCPUs (AMD EPYC, Intel Xeon)."]}